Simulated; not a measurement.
{"formula": "PdSe2", "space_group": "C2/c", "property": "vacancy", "of": {"defect": "Se vacancy", "charge": 0}, "method": {"name": "r²SCAN supercell, relaxed in a fixed cell", "program": "dft", "known_error": "In 25 pure metals the vacancy's energy was 0.3 eV from the measured one on average and up to 1.1 eV off, and five vacancies other than O's in compounds with a gap were 0.2 to 1.1 eV too low; no alloy or metallic compound was checked, and of magnetic compounds only two oxides, whose O vacancies were 0.3 and 0.9 eV too high."}, "notes": ["It is in a supercell of 60 atoms that repeats every 11.0 Å.", "In the compound the chemical potential of Se is at most its element's, and wherever it is lower, the vacancy costs less by as much.", "Only the neutral defect was calculated, though in a crystal with a gap a charged one may cost less."], "caution": "The crystal's structure or ground state is in some doubt; see the notes after the results.", "values": {"formation_energy_with_its_atom_put_in_its_element_eV": 2.15, "the_same_with_no_atom_moved_eV": 2.28, "element_as": "trigonal Se (space group P3_121)", "change_of_net_moment_muB": 0.0}, "structure": {"cell": {"a": 10.951, "b": 4.183, "c": 6.712, "beta": 124.91}, "sites": [["Pd", "4c", 0.25, 0.25, 0], ["Se", "8f", 0.109, 0.1624, 0.556]], "relaxed_in": "r²SCAN", "starting_structure": "a calculated one from the Open Quantum Materials Database"}, "ground_state": {"method": "r²SCAN", "program": "dft", "energy_above_hull_meV_per_atom": 0, "magnetic_order": "none"}, "notes_on_the_results": {"notes": ["Relaxing moves the nearest atoms: 1 Se by 0.26 Å inwards; 2 Pd by 0.04 Å inwards on average.", "The crystal's gap in r²SCAN is 0.14 eV, and the vacancy leaves no level deep in it, and no free electrons or holes.", "A learned potential (PET-OMat) gave DFT its first guess. It also pushed the atoms around this vacancy to look for other minima, and the lowest that it reached in that way led DFT to a higher form. Also relaxed: the same site from a pushed guess, 0.38 eV higher (its largest move is Pd's 1.65 Å and its shortest new contact is Pd–Se at 2.52 Å).", "The remaining notes are on the crystal's structure and ground state.", "In r²SCAN, a gap as narrow as this crystal's is often half the real one, or less."]}, "run_times": {"this_property": ["The learned potential PET-OMat, relaxations of a supercell with a vacancy (59 atoms, 1 defect position): 22 s on 16 vCPUs (Intel Xeon).", "r²SCAN relaxation in a fixed cell, 3 runs (12 k-points): from 1.8 min (60 atoms, 5 steps) to 2.2 min (59 atoms, 7 steps) on 16 vCPUs (AMD EPYC), summing to 5.9 min.", "r²SCAN single point, 6 runs (59 atoms): from 53 s (12 k-points) to 5.5 min (12 k-points, spin-polarised) on 16 vCPUs, summing to 15 min.", "r²SCAN single point (6 atoms, 120 k-points): 10 s on 4 vCPUs (AMD EPYC).", "Together these used 5.7 vCPU-hours.", "Its runs, timed or not, include those on the perfect crystal, but not any shared ones behind its element's energy."]}}